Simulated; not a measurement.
{"formula": "LiIn(CN2)2", "space_group": "Pbcn", "property": "elastic stiffness", "method": {"name": "r²SCAN, from the stresses under strains of about 1% with the atoms relaxed, at 0 K", "program": "dft", "known_error": "In our tests of r²SCAN on semiconductors and insulators without moments, the bulk modulus was typically 6% from the measured one (167 crystals), and the shear modulus 4%, mostly too high (57)."}, "notes": ["The constants are the independent ones, in Voigt's notation, with x along a and y in the plane of a and b.", "The first three moduli are a polycrystal's, as Hill's means of Reuss's and Voigt's bounds, and they give the sound speeds and the Debye temperature. The hydrostatic bulk modulus is a single crystal's, in the limit of zero pressure. The minimum conductivity is Cahill's estimate of what vibrations alone would carry in the same solid fully disordered, at high temperature, and isn't the crystal's.", "An elastically stable crystal can still have unstable vibrations.", "The remaining notes are on the crystal's structure and ground state.", "The gap in r²SCAN is typically 20 to 30% too narrow, by our tests."], "caution": "Some of these results are doubtful; see the notes after them.", "structure": {"cell": {"a": 9.567, "b": 6.756, "c": 5.866}, "sites": [["Li", "4c", 0, 0.1135, 0.25], ["In", "4c", 0, 0.6326, 0.25], ["C", "8d", 0.2505, 0.122, 0.5833], ["N", "8d", 0.1241, 0.1286, 0.5905], ["N", "8d", 0.1204, 0.3879, 0.075]], "relaxed_in": "r²SCAN", "starting_structure": "a calculated one from the Materials Project"}, "values": {"bulk_modulus_GPa": 72.2, "shear_modulus_GPa": 25.6, "young_modulus_GPa": 68.8, "poisson_ratio": 0.34, "elastically_stable": true, "elastic_constants_GPa": {"C11": 304, "C12": 51.4, "C13": 43.1, "C22": 82.8, "C23": 35.4, "C33": 98.7, "C44": 29.5, "C55": 10.5, "C66": 9.7}, "density_g_per_cm3": 3.54, "hydrostatic_bulk_modulus_GPa": 61.7, "bulk_modulus_bounds_GPa": [61.7, 82.8], "shear_modulus_bounds_GPa": [17.6, 33.6], "universal_anisotropy_index": 4.9, "bulk_over_shear_modulus": 2.82, "young_moduli_along_x_y_z_GPa": [267, 65.6, 81.9], "linear_compressibilities_along_x_y_z_per_TPa": [0.88, 8.7, 6.63], "longitudinal_sound_speed_km_per_s": 5.49, "transverse_sound_speed_km_per_s": 2.69, "mean_sound_speed_km_per_s": 3.02, "debye_temperature_K": 395, "minimum_lattice_thermal_conductivity_W_per_m_K": 1.2}, "ground_state": {"method": "r²SCAN", "program": "dft", "energy_above_hull_meV_per_atom": 0, "magnetic_order": "none"}, "notes_on_the_results": {"notes": ["The crystal is so anisotropic that its polycrystal's shear modulus, and what follows from that, is only a rough guide."]}, "run_times": {"this_property": ["r²SCAN relaxation in a fixed cell for the elastic constants, 7 runs (32 atoms, 75 k-points): from 12 s (3 steps) to 34 s (6 steps) on 16 vCPUs, summing to 2.8 min."]}}